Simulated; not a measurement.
{"formula": "VP2O7", "space_group": "C2/c", "property": "Bader charges", "method": {"name": "r²SCAN+U (U = 1 eV on V), with Bader's analysis of the density", "program": "our DFT code", "known_error": "In our tests on over 100 crystals, our DFT code's and VASP's mean charges of an element differed by 0.01 e in the median, and by about 0.3 e at most, in perchlorates, where our DFT code's match a calculation with all the electrons."}, "notes": ["Sites are numbered by element in the order of the structure's list, and are given only where an element's atoms differ by 0.05 e or more.", "A Bader charge is not an oxidation state: in a salt it's usually smaller, and in an alloy it also counts how the atoms share the space.", "Our own script averages the atoms' charges, and gives any maximum of the density on a bond between two like atoms of a non-metal or metalloid to those atoms.", "The remaining notes are on the crystal's structure and ground state.", "A real form can lie above another if it is made at high pressure or temperature. DFT can also misrank two forms, as r²SCAN puts rutile above anatase, and hcp Co above bcc.", "r²SCAN+U can choose the wrong magnetic order, or give one to a crystal that really has none.", "A U can give moments to a compound with one d electron that really has none, as it does the metal SrVO₃, and VO₂, whose ions really pair."], "caution": "The crystal's structure or ground state is in some doubt; see the notes after the results.", "structure": {"cell": {"a": 15.099, "b": 4.168, "c": 9.561, "beta": 126.42}, "sites": [["V", "4e", 0, 0.2549, 0.25], ["P", "8f", 0.1707, 0.0047, 0.1514], ["O", "4e", 0, 0.6366, 0.25], ["O", "8f", 0.0884, 0.1685, 0.1635], ["O", "8f", 0.1339, 0.1552, 0.4857], ["O", "8f", 0.2362, 0.2463, 0.8073]], "relaxed_in": "r²SCAN+U (U = 1 eV on V)", "starting_structure": "a measured one from the Crystallography Open Database"}, "values": {"mean_charges_e": {"V": 2.21, "P": 3.9, "O": -1.43}, "charges_of_unlike_sites_e": {"O1": -0.83, "O2": -1.51, "O3": -1.49, "O4": -1.59}, "mean_basin_volumes_Å3": {"V": 7.6, "P": 2.8, "O": 15.4}}, "ground_state": {"method": "r²SCAN+U", "program": "our DFT code", "energy_above_hull_meV_per_atom": 20, "magnetic_order": "antiferromagnetic", "kind_of_order_is_decided_in_this_method": false}, "notes_on_the_results": {"notes": ["The remaining notes are on the crystal's structure and ground state.", "The crystal lies 20 meV per atom above another structure of this formula, one from Alexandria in space group P-1.", "The magnetic order is undecided, since the lowest states are too close to rank with confidence.", "The gap depends on the order: in r²SCAN+U and on the same k-points, another state, with a net moment of 1.0 μB per formula unit, has a gap that is 0.15 eV narrower."]}, "run_times": {"this_property": ["Our DFT code, r²SCAN+U single point with Bader charges (20 atoms, 160 k-points, spin-polarised): 47 s on 16 vCPUs (AMD EPYC)."]}}